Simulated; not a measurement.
{"formula": "ScGa2Sn", "space_group": "P4/mmm", "property": "orbital make-up of the electronic states", "method": {"name": "r²SCAN, with Löwdin's projections of the states", "program": "our DFT code", "known_error": "In our tests on 61 crystals, our DFT code and VASP agreed within 0.05 eV on a centre and 1 point on a share nine times in ten, but another choice of orbitals often changes a share by 10 to 60% of itself, and typically moves a centre by 0.1 eV, or by 0.3 for an early metal's d and 0.7 for a metal's p."}, "notes": ["Our DFT code projects the states on free atoms' orbitals, made orthogonal by Löwdin's method, and our own script averages over energy, so counts and shares are approximate.", "A shell's centre is the mean energy of the middle 80% of its filled states, over all its element's atoms, and its marks are the means around their 10% and 90% points. Its count includes its share of the bonds, so a formally empty shell has one too.", "Energies are from the Fermi level, and states are counted down to −17 eV. A shell may have gaps between its marks, so its centre is a mean and needn't be a level. Weight in a distant band can pull a mark far out, and the centre too.", "Densities of states are of both spins, and are converged to about 5%, except beside narrow peaks and in dips. Those at the Fermi level are averaged over about 0.1 eV, so beside a steep edge they take in its tail.", "The rest of the states lies in shells that aren't named, such as most elements' outer s, or in no orbital, as between the atoms. Most metals' empty p shells aren't projected on, so their neighbours' counts and shares take in part of that weight.", "The d shell of Sc is wide enough to take in part of the neighbours' states, so its weight in the filled states and at the Fermi level can be too high.", "These states are calculated without spin–orbit coupling, which would split Sn 5p.", "The remaining notes are on the crystal's structure and ground state.", "r²SCAN puts grey tin, the reference for Sn, about 0.1 eV per atom too far below white tin, the metal (against the real difference in Mehl et al., arXiv:2010.07168). So a metal's formation energy can be about 0.1 eV too high for each Sn atom, as our fit to measured intermetallics also finds, with a wide scatter. That changes its energy above the hull only where elemental Sn is a competing phase."], "values": {"filled_shells": {"Sc 3d": {"electrons_per_atom": 2.0, "centre_eV": -2.29, "lower_mark_eV": -6.3, "upper_mark_eV": -0.4}, "Ga 4s": {"electrons_per_atom": 1.3, "centre_eV": -5.97, "lower_mark_eV": -9.9, "upper_mark_eV": -1.3}, "Ga 4p": {"electrons_per_atom": 2.1, "centre_eV": -3.84, "lower_mark_eV": -9.0, "upper_mark_eV": -0.9}, "Sn 5s": {"electrons_per_atom": 1.3, "centre_eV": -7.62, "lower_mark_eV": -10.6, "upper_mark_eV": -2.6}, "Sn 5p": {"electrons_per_atom": 2.6, "centre_eV": -3.83, "lower_mark_eV": -8.1, "upper_mark_eV": -0.9}}, "states_at_the_fermi_level_per_eV_per_atom": 0.47, "mean_states_per_eV_per_atom_in_ranges_from_the_fermi_level": {"−1.5 to 0 eV": 0.39, "−0.3 to 0 eV": 0.37, "0 to 0.3 eV": 0.52, "0 to 1.5 eV": 0.51}, "shares_at_the_fermi_level_percent": {"Sc 3d": 32, "Ga 4p": 29, "Sn 5p": 16, "Ga 4s": 15, "Sn 5s": 3, "the rest": 4}, "states_at_the_fermi_level_per_eV_per_atom_of_its_element": {"Sc 3d": 0.6, "Ga 4s": 0.14, "Ga 4p": 0.28, "Sn 5s": 0.062, "Sn 5p": 0.3}}, "structure": {"cell": {"a": 4.332, "c": 4.149}, "sites": [["Sc", "1a", 0, 0, 0], ["Ga", "2e", 0, 0.5, 0.5], ["Sn", "1c", 0.5, 0.5, 0]], "relaxed_in": "r²SCAN", "starting_structure": "a calculated one from the Alexandria database"}, "ground_state": {"method": "r²SCAN", "program": "our DFT code", "energy_above_hull_meV_per_atom": 92, "magnetic_order": "none"}, "notes_on_the_results": {"notes": ["Within 1.5 eV of the Fermi level the density of states, per eV and atom and averaged over about 0.1 eV, is highest (0.85) at the upper end of that range. Within 1.5 eV of the Fermi level it is lowest (0.32) at −1.30 eV."]}, "run_times": {"this_property": ["Our DFT code, r²SCAN single point with density of states (4 atoms, 576 k-points, 3,600-point k-mesh for the density of states): 16 s on 4 vCPUs (AMD EPYC)."]}}